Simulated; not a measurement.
{"series": "Ions by the loss of Cp from MCpF3, in the gas", "what_changes": "the central atom, M", "about": "These values are gathered from the members' own records, and the series may have further members that aren't given here. A pair of members is compared in the methods that have both. The methods disagree on it if two put it in opposite orders, each by more than any stated margin, and it's otherwise too close to tell if one is within that margin. Signs are counted likewise. A percentage is null where the mean size is within the margin. Agreement between methods doesn't show that they're right.", "quantities": [{"quantity": "the threshold at 0 K of dissociative attachment, with the electron on what is lost, in eV", "methods_and_checks": ["A threshold is the least energy that an electron has to bring for the parts at rest, with no barrier or resonance calculated, and a negative one means that the step gives out energy. Single points in PySCF, in a triple-zeta basis with diffuse functions (quadruple zeta for CCSD(T)), on ωB97X-D3(BJ) structures, with a shared spin–orbit shift and, unless the value is vertical, zero-point energy. A member may never have been made. Each ion has the lowest form that any start reached. Other isomers weren't searched for, and may lie lower. Thresholds of attachment aren't checked against measurements."], "members": [{"member": "e⁻ + TiCpF3 → TiF3 + Cp⁻", "ωB97M-V": 1.2, "PBE0-D3(BJ)": 1.32, "r²SCAN-D4": 1.58, "B2GP-PLYP-D3(BJ)": 1.44}, {"member": "e⁻ + ZrCpF3 → ZrF3 + Cp⁻", "ωB97M-V": 2.41, "PBE0-D3(BJ)": 2.36, "r²SCAN-D4": 2.32, "B2GP-PLYP-D3(BJ)": 2.48}, {"member": "e⁻ + HfCpF3 → HfF3 + Cp⁻", "ωB97M-V": 2.65, "PBE0-D3(BJ)": 2.53, "r²SCAN-D4": 2.51, "B2GP-PLYP-D3(BJ)": 2.65}, {"member": "e⁻ + SiCpF3 → SiF3 + Cp⁻", "ωB97M-V": 1.76, "PBE0-D3(BJ)": 1.62, "r²SCAN-D4": 1.54, "B2GP-PLYP-D3(BJ)": 1.64, "CCSD(T)": 1.74}], "agreement": {"margin": 0.05, "all methods": {"on_each_member's_sign": {"agree": 4, "disagree": 0}, "on_each_pair's_order": {"agree": 5, "disagree": 0, "too_close_to_tell": 1}}, "PBE0-D3(BJ) against ωB97M-V": {"on_each_member's_sign": {"agree": 4, "disagree": 0}, "on_each_pair's_order": {"agree": 6, "disagree": 0}, "mean_difference": -0.0475, "mean_absolute_difference_as_percent_of_the_mean_size": 5.4, "mean_absolute_difference_in_changes_between_members_as_percent_of_their_mean_size": 17.0}, "r²SCAN-D4 against ωB97M-V": {"on_each_member's_sign": {"agree": 4, "disagree": 0}, "on_each_pair's_order": {"agree": 5, "disagree": 0, "too_close_to_tell": 1}, "mean_difference": -0.0175, "mean_absolute_difference_as_percent_of_the_mean_size": 10.3, "mean_absolute_difference_in_changes_between_members_as_percent_of_their_mean_size": 37.0}, "B2GP-PLYP-D3(BJ) against ωB97M-V": {"on_each_member's_sign": {"agree": 4, "disagree": 0}, "on_each_pair's_order": {"agree": 6, "disagree": 0}, "mean_difference": 0.0475, "mean_absolute_difference_as_percent_of_the_mean_size": 5.4, "mean_absolute_difference_in_changes_between_members_as_percent_of_their_mean_size": 23.0}}}, {"quantity": "the threshold at 0 K of dissociative ionisation, in eV", "methods_and_checks": ["A threshold is the least energy that an electron has to bring for the parts at rest, with no barrier or resonance calculated, and a negative one means that the step gives out energy. Single points in PySCF, in a triple-zeta basis with diffuse functions (quadruple zeta for CCSD(T)), on ωB97X-D3(BJ) structures, with a shared spin–orbit shift and, unless the value is vertical, zero-point energy. A member may never have been made. Each ion has the lowest form that any start reached. Other isomers weren't searched for, and may lie lower. The check that follows covers only the members that are marked as within it. On 16 measured thresholds of dissociative ionisation (of halomethanes, three hydrides and three carbonyls), ωB97M-V is off by a mean of 0.25 eV (2.1%), which passes the limit of 3% that was set beforehand, as do its trends."], "members": [{"member": "e⁻ + TiCpF3 → TiF3⁺ + Cp + 2 e⁻", "ωB97M-V": 12.45, "PBE0-D3(BJ)": 12.42, "r²SCAN-D4": 12.32, "B2GP-PLYP-D3(BJ)": 12.63}, {"member": "e⁻ + ZrCpF3 → ZrF3⁺ + Cp + 2 e⁻", "ωB97M-V": 12.08, "PBE0-D3(BJ)": 12.01, "r²SCAN-D4": 11.87, "B2GP-PLYP-D3(BJ)": 12.25}, {"member": "e⁻ + HfCpF3 → HfF3⁺ + Cp + 2 e⁻", "ωB97M-V": 12.43, "PBE0-D3(BJ)": 12.31, "r²SCAN-D4": 12.24, "B2GP-PLYP-D3(BJ)": 12.54}, {"member": "e⁻ + SiCpF3 → SiF3⁺ + Cp + 2 e⁻", "ωB97M-V": 12.54, "PBE0-D3(BJ)": 12.59, "r²SCAN-D4": 12.47, "B2GP-PLYP-D3(BJ)": 12.59, "CCSD(T)": 12.63}], "agreement": {"margin": 0.05, "all methods": {"on_each_member's_sign": {"agree": 4, "disagree": 0}, "on_each_pair's_order": {"agree": 3, "disagree": 0, "too_close_to_tell": 3}}, "PBE0-D3(BJ) against ωB97M-V": {"on_each_member's_sign": {"agree": 4, "disagree": 0}, "on_each_pair's_order": {"agree": 5, "disagree": 0, "too_close_to_tell": 1}, "mean_difference": -0.0425, "mean_absolute_difference_as_percent_of_the_mean_size": 0.5, "mean_absolute_difference_in_changes_between_members_as_percent_of_their_mean_size": 39.3}, "r²SCAN-D4 against ωB97M-V": {"on_each_member's_sign": {"agree": 4, "disagree": 0}, "on_each_pair's_order": {"agree": 5, "disagree": 0, "too_close_to_tell": 1}, "mean_difference": -0.15, "mean_absolute_difference_as_percent_of_the_mean_size": 1.2, "mean_absolute_difference_in_changes_between_members_as_percent_of_their_mean_size": 34.3}, "B2GP-PLYP-D3(BJ) against ωB97M-V": {"on_each_member's_sign": {"agree": 4, "disagree": 0}, "on_each_pair's_order": {"agree": 3, "disagree": 0, "too_close_to_tell": 3}, "mean_difference": 0.128, "mean_absolute_difference_as_percent_of_the_mean_size": 1.0, "mean_absolute_difference_in_changes_between_members_as_percent_of_their_mean_size": 32.1}}}, {"quantity": "the threshold at 0 K of dissociative attachment, with the electron on what remains, in eV", "methods_and_checks": ["A threshold is the least energy that an electron has to bring for the parts at rest, with no barrier or resonance calculated, and a negative one means that the step gives out energy. Single points in PySCF, in a triple-zeta basis with diffuse functions (quadruple zeta for CCSD(T)), on ωB97X-D3(BJ) structures, with a shared spin–orbit shift and, unless the value is vertical, zero-point energy. A member may never have been made. Each ion has the lowest form that any start reached. Other isomers weren't searched for, and may lie lower. Thresholds of attachment aren't checked against measurements."], "members": [{"member": "e⁻ + TiCpF3 → TiF3⁻ + Cp", "ωB97M-V": 1.92, "PBE0-D3(BJ)": 2.17, "r²SCAN-D4": 2.41, "B2GP-PLYP-D3(BJ)": 2.36}, {"member": "e⁻ + ZrCpF3 → ZrF3⁻ + Cp", "ωB97M-V": 3.18, "PBE0-D3(BJ)": 3.19, "r²SCAN-D4": 3.19, "B2GP-PLYP-D3(BJ)": 3.3}, {"member": "e⁻ + HfCpF3 → HfF3⁻ + Cp", "ωB97M-V": 3.19, "PBE0-D3(BJ)": 3.13, "r²SCAN-D4": 3.18, "B2GP-PLYP-D3(BJ)": 3.25}, {"member": "e⁻ + SiCpF3 → SiF3⁻ + Cp", "ωB97M-V": 0.99, "PBE0-D3(BJ)": 1.06, "r²SCAN-D4": 1.07, "B2GP-PLYP-D3(BJ)": 1.17, "CCSD(T)": 1.17}], "agreement": {"margin": 0.05, "all methods": {"on_each_member's_sign": {"agree": 4, "disagree": 0}, "on_each_pair's_order": {"agree": 5, "disagree": 0, "too_close_to_tell": 1}}, "PBE0-D3(BJ) against ωB97M-V": {"on_each_member's_sign": {"agree": 4, "disagree": 0}, "on_each_pair's_order": {"agree": 5, "disagree": 0, "too_close_to_tell": 1}, "mean_difference": 0.0675, "mean_absolute_difference_as_percent_of_the_mean_size": 4.2, "mean_absolute_difference_in_changes_between_members_as_percent_of_their_mean_size": 12.6}, "r²SCAN-D4 against ωB97M-V": {"on_each_member's_sign": {"agree": 4, "disagree": 0}, "on_each_pair's_order": {"agree": 5, "disagree": 0, "too_close_to_tell": 1}, "mean_difference": 0.143, "mean_absolute_difference_as_percent_of_the_mean_size": 6.4, "mean_absolute_difference_in_changes_between_members_as_percent_of_their_mean_size": 20.0}, "B2GP-PLYP-D3(BJ) against ωB97M-V": {"on_each_member's_sign": {"agree": 4, "disagree": 0}, "on_each_pair's_order": {"agree": 5, "disagree": 0, "too_close_to_tell": 1}, "mean_difference": 0.2, "mean_absolute_difference_as_percent_of_the_mean_size": 8.6, "mean_absolute_difference_in_changes_between_members_as_percent_of_their_mean_size": 15.3}}}]}